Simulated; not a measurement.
{"formula": "Fe2B2O5", "space_group": "P1", "property": "electric field gradients and quadrupole couplings", "method": {"name": "r²SCAN+U (U = 2.5 eV on Fe)", "program": "dft", "known_error": "In our tests on 74 crystals, none a known magnet or with a U, 83 quadrupole couplings lay typically 10% from the measured ones, but small ones can be far off, and in four salts with nearly degenerate d orbitals Fe's Mössbauer splittings were mostly 1.6 to 3 times too large."}, "notes": ["The gradients are for atoms at rest. Vzz is the tensor's principal value of largest size. A coupling is the size of eQVzz/h, for the isotope's tabulated quadrupole moment Q (Stone, IAEA, INDC(NDS)-0833, 2021). A site's number counts its element's sites in the structure's order.", "The gradients are those of the magnetic state, whose order, uneven filling of the orbitals or slight distortion can give a site a gradient or an asymmetry that the structure's symmetry forbids. Where it makes a site's atoms differ, the largest is given. An NQR line leaves out the hyperfine field of that order, which would split it.", "The remaining notes are on the crystal's structure and ground state.", "In our tests on oxides, the gap in r²SCAN with a U missed measured ones by 0.5 eV on average, and was about as often too wide as too narrow.", "r²SCAN+U can choose the wrong magnetic order, or give one to a crystal that really has none."], "caution": "Some of these results are doubtful; see the notes after them.", "structure": {"cell": {"a": 3.167, "b": 4.977, "c": 6.44, "alpha": 68.79, "beta": 88.47, "gamma": 87.11}, "sites": [["Fe", "1a", 0, 0, 0], ["Fe", "1a", 0.4931, 0.51, 0.5945], ["B", "1a", 0.558, 0.4456, 0.1095], ["B", "1a", 0.9189, 0.0803, 0.4948], ["O", "1a", 0.0187, 0.1856, 0.6559], ["O", "1a", 0.4934, 0.7322, 0.0585], ["O", "1a", 0.5135, 0.3115, 0.9616], ["O", "1a", 0.6744, 0.2909, 0.3295], ["O", "1a", 1.0033, 0.8119, 0.4934]], "relaxed_in": "r²SCAN+U (U = 2.5 eV on Fe)", "starting_structure": "a calculated one from the Alexandria database"}, "values": {"sites": {"Fe1": {"Vzz_1e21_V_per_m2": 12.2, "asymmetry": 0.77}, "Fe2": {"Vzz_1e21_V_per_m2": 17.1, "asymmetry": 0.37}, "B1": {"Vzz_1e21_V_per_m2": 2.68, "asymmetry": 0.44, "Vzz_axis": "at 89° to its shortest bond (to O)", "isotope": "11B", "quadrupole_coupling_size_MHz": 2.63, "highest_NQR_line_MHz": 1.36}, "B2": {"Vzz_1e21_V_per_m2": 2.66, "asymmetry": 0.51, "Vzz_axis": "at 90° to its shortest bond (to O)", "isotope": "11B", "quadrupole_coupling_size_MHz": 2.61, "highest_NQR_line_MHz": 1.36}, "O1": {"Vzz_1e21_V_per_m2": -5.17, "asymmetry": 0.9, "isotope": "17O", "quadrupole_coupling_size_MHz": 3.2, "highest_NQR_line_MHz": 0.86}, "O2": {"Vzz_1e21_V_per_m2": -8.8, "asymmetry": 0.3, "isotope": "17O", "quadrupole_coupling_size_MHz": 5.45, "highest_NQR_line_MHz": 1.61}, "O3": {"Vzz_1e21_V_per_m2": -4.85, "asymmetry": 0.73, "isotope": "17O", "quadrupole_coupling_size_MHz": 3.0, "highest_NQR_line_MHz": 0.83}, "O4": {"Vzz_1e21_V_per_m2": 10.1, "asymmetry": 0.8, "isotope": "17O", "quadrupole_coupling_size_MHz": 6.27, "highest_NQR_line_MHz": 1.72}, "O5": {"Vzz_1e21_V_per_m2": -7.1, "asymmetry": 0.57, "isotope": "17O", "quadrupole_coupling_size_MHz": 4.39, "highest_NQR_line_MHz": 1.25}}}, "ground_state": {"method": "r²SCAN+U", "program": "dft", "energy_above_hull_meV_per_atom": 65, "magnetic_order": "antiferromagnetic"}, "notes_on_the_results": {"notes": ["By Löwdin's projections, B1's p orbital along the axis of Vzz holds 0.53 electrons, and the two across it 0.64 each on average; B2's p orbital along the axis of Vzz holds 0.52 electrons, and the two across it 0.64 each on average. These counts move charge from anions to cations, so they compare only between sites with like neighbours, and to about 0.03 electron. In our tests an imbalance of under 0.2 electron followed the gradient poorly.", "Where the asymmetry is near 1, Vzz's sign and axis say little.", "The remaining notes are on the crystal's structure and ground state.", "Another structure of this formula, one from the Materials Project in space group P-1, lies 57 meV per atom below the crystal.", "The lowest calculated mixture of competing phases rests on the fitted energy of Fe, with which that metal's compounds are usually off by 0.1 eV for each of its atoms, and seldom by over 0.3. Alloys and other metal-rich compounds of Fe are left out in r²SCAN+U, and one of them might lower the mixture.", "The electrons with a U may settle in several states, and this is the lowest that a search found in this cell."]}, "run_times": {"this_property": ["r²SCAN+U single point with electric field gradients (18 atoms, 220 k-points, spin-polarised): 42 s on 16 vCPUs (AMD EPYC).", "r²SCAN+U single point (18 atoms, 220 k-points, spin-polarised): 54 s on 16 vCPUs (AMD EPYC).", "Together these used 26 vCPU-minutes."]}}